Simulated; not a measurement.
{"title": "ClF₃ breaking its Cl–F bond, on bare rutile SnO₂(110)", "sort": "an etchant's dissociation", "process": "chemical etching, by neutral molecules or atoms in a vacuum, with no ions, light or solvent", "equation": "the surface + ClF₃(g) → ClF₂ (on 1 O) + F (on 1 Sn)", "notation": "A star marks an atom that is bound to the rest of the solid, a dot a dangling bond, and (g) one molecule or atom in the gas.", "surface": "bare rutile SnO₂(110).", "molecules": ["ClF₃, chlorine trifluoride"], "series": [{"series": "A molecule breaks one of its bonds on a bare surface (the surface: bare rutile SnO₂(110))", "what_changes": "the etchant", "here": "ClF₃"}, {"series": "A molecule breaks one of its bonds on a bare surface (the etchant: ClF₃)", "what_changes": "the surface and its site", "here": "bare rutile SnO₂(110)"}], "method": {"slab": "The slab was cut from the bulk crystal, with 4 trilayers, of which the lowest 2 are held. Its back is bare and relaxed. For this record DFT relaxed all but the 72 held atoms of the slab's 144 (Sn₄₈O₉₆), in a periodic cell of 11.71 by 11.71 Å at 70° (1.29 nm²) that is 30 Å high. The cell's sides and the held atoms' places were set beforehand, with our DFT code, another plane-wave PAW code.", "dft": "Plane-wave PAW DFT in VASP 6.6.1, with a cutoff of 500 eV, the Γ point alone, Gaussian smearing of 0.01 eV and a dipole correction. Each gas is one molecule in a box, at the same cutoff. The PAW datasets are VASP's Cl_h, F_GW_new, O_GW_new and Sn_d, whose projectors are applied in real space on slabs. Structures were converged on r²SCAN+rVV10's own forces, to 0.03 eV/Å unless a doubt says otherwise, by our optimiser, in which a learned potential only chooses the next point. Each energy is then a single point from a fresh start, with its total moment held at a whole number. Where a closed shell on a slab had orbitals that polarise easily, or a narrow gap, a start with opposed moments was tried too, and a triplet if that won, if the gap was narrow or, in r²SCAN+rVV10, if one atom had filled and empty levels close together. A molecule with a small gap was tried at other total moments. Other methods began from r²SCAN+rVV10's moments, and on a slab kept an open shell's total. The lowest state is given, and that search can miss a lower one. The values in HSE06-D3(BJ), rev-vdW-DF2 and RPBE are such single points on r²SCAN+rVV10's structures, and not those methods' own minima or saddles. RPBE has no dispersion term, so can put a state that dispersion binds, as it does a large adsorbed molecule, far too high. Short launches in RPBE start each run, seed its spins, and print the charges of r²SCAN+rVV10's orbitals, which they then hold still. Their energies and forces, of which VASP can warn, aren't used. HSE06's exact exchange is on VASP's coarser grid (PRECFOCK = Fast), which by an estimate puts about 1% of such cases off by 0.02 to 0.05 eV, or over 10% of a small value.", "search": "Paths were searched with the potential PET-MAD (PET-MAD-S 1.6, learned from r²SCAN without spin), with D3(BJ) added. From 2 choices of reacting atoms it relaxed 104 poses with the bonds half made, tried to climb from 14 of them to saddles, and drove the bonds from 10 other starts, and found 12 paths, repeats included. One of the lowest paths was then tried in DFT. A lower path, or another reaction altogether, may exist. Any barrier between the gas and the path's start wasn't searched for in DFT. Beside those counts, a second search from 27 new starts, with another learned potential, offered DFT one further path. The lowest product was sought from poses of the whole gas, and then by 206 relaxations in another learned potential, with the fragments set down at random sites or as in like cases' products. DFT relaxed 2 of the forms that those searches gave, and 1 more, built by rule from this or like cases' products. The times that are listed leave out those searches' runs on the potentials.", "zero_point_terms": "They are harmonic, from the vibrations of 13 atoms at and around the reacting bonds, with all the others held. DFT's are from central differences of 0.03 Å, which soften the turning of an X–H, so that a free H₂'s or HF's reads up to about 200i cm⁻¹. "}, "known_errors": ["This sort of step hasn't been checked against measurements. Where 17 saddles from the same search were set against experiments, mostly for small molecules on silicon and metals, r²SCAN+rVV10's energy from the gas was off by 0.38 eV on average (70% of their mean size), and too low in 16. These checks, and any counts of repeated searches, are from calculations in our DFT code, another code. The quickest 26 of 28 steps that were searched afresh in both codes had the same sort of outcome, though in one a search found only a part of the path. Their r²SCAN+rVV10 barriers and other energies differed by a mean 0.018 eV (under 2%), and by at most 0.05 eV but for two reaction energies (0.13 and 0.28 eV), whose searches probably found different products. The other 2 weren't compared.", "In a random 44 steps with a whole barrier, a harder search from another seed moved that by a mean 0.04 eV (3%), and lowered no highest saddle by over 0.05 eV, but in two it found only a barrier 0.3 or 0.5 eV (5 or 48%) higher. Of eight with a partial or stray path, it lowered one by 1.05 eV (75% of those barriers' mean). Of 11 with no barrier, it gave a saddle in one. ", "Energies are electronic ones, extrapolated to no smearing, with no zero-point, thermal or entropy terms and no spin–orbit coupling. They hold for this slab and coverage, and the slab's size wasn't varied for this case."], "doubts": ["Binding on this face changes with the number of layers. On the bare slab, split water is bound about 0.1 eV (6%) more weakly than with five or six."], "reacting_bonds": {"mechanism_searched": "One Cl–F bond parts. The halves were drawn towards open atoms of the surface, but are free to end anywhere, or to part further.", "site_and_mechanism": "with F drawn to Sn and Cl to O", "bonds_to_break": ["F146–Cl145"], "pairs_that_the_search_drew_together": ["Sn115–F146", "O139–Cl145"]}, "outcome": "No barrier was found along this path. DFT followed it downhill to the reacted state. It starts 0.42 eV below the reactants apart, with the gas's nearest atom 3.2 Å from one of the surface's. The gas can also stay whole, as the adsorbed complex, and the barrier from that is unknown. The lowest product found in which two of the gas's bonds have parted is ClF (on 1 O) + 2 F (each on 1 Sn). The lowest product found with just one bond parted gives -2.41 eV in r²SCAN+rVV10, but has a bent ClF₂, and a straight one parted further as DFT relaxed it.", "values": [{"quantity": "barrier from the path's start to its end", "definition": "No saddle was found, in r²SCAN+rVV10. The other methods didn't test that.", "eV": {"r²SCAN+rVV10": 0.0}}, {"quantity": "adsorption energy", "definition": "The energy of the adsorbed complex less that of the reactants apart. It's negative where the gas binds, before it reacts. Only places near the reacting sites were searched.", "eV": {"r²SCAN+rVV10": -1.14, "HSE06-D3(BJ)": -0.97, "rev-vdW-DF2": -0.87, "RPBE": -0.17}, "agreement": "The slab's 3 methods with dispersion agree on the sign, and span 0.27 eV, or 24% of r²SCAN+rVV10's value. RPBE, without dispersion, has the same sign as r²SCAN+rVV10.", "zero_point_term_to_add_eV": {"r²SCAN+rVV10": 0.03}}, {"quantity": "reaction energy", "definition": "The energy of the path's end less that of the reactants apart. It's negative where the step releases energy. The product is the minimum in which this path ends, and may not be the lowest.", "eV": {"r²SCAN+rVV10": -2.41, "HSE06-D3(BJ)": -2.23, "rev-vdW-DF2": -2.09, "RPBE": -1.33}, "agreement": "The slab's 3 methods with dispersion agree on the sign, and span 0.32 eV, or 13% of r²SCAN+rVV10's value. RPBE, without dispersion, has the same sign as r²SCAN+rVV10.", "zero_point_term_to_add_eV": {"r²SCAN+rVV10": 0.03}}, {"quantity": "reaction energy to the lowest product found", "definition": "The energy of a further splitting, to the lowest product found, which DFT relaxed from a start that was built by rule from this or a like case's product. No path to that product was calculated. This case's series take this value. In it Cl145 is bonded to O139 and F147; F146 is bonded to Sn115; F148 is bonded to Sn118.", "eV": {"r²SCAN+rVV10": -3.63, "HSE06-D3(BJ)": -3.56, "rev-vdW-DF2": -3.08, "RPBE": -2.22}, "agreement": "The slab's 3 methods with dispersion agree on the sign, and span 0.55 eV, or 15% of r²SCAN+rVV10's value. RPBE, without dispersion, has the same sign as r²SCAN+rVV10."}], "states": {"about": "All of these are r²SCAN+rVV10's, unless a key names another method. An atom's number is its place in the cell, and a bonded neighbour is any atom within about 1.3 times the sum of the covalent radii, which at a saddle can be a mere contact. Energies count from the surface before the step, with any arriving gas far away. A slab's gap and edges are those of the whole thin slab at its k-points, surface states and underside included, so they aren't the material's own. Where a molecule has no bound empty level, its LUMO is a state of its box. The dipole is the whole cell's, and is positive where its positive end is on top. Bader's charges are from VASP's smooth valence density, in basins that critic2 found, and in tests lay up to 0.23 e from those of our DFT code (about 6% of Si's, and 10% of H's). ", "in_order": [{"state": "the surface before the step", "is": "a minimum", "bonded_neighbours_Å": {"Sn115": "O103 1.99, O133 2.05, O138 2.05, O127 2.05, O132 2.05", "O139": "Sn126 1.98, Sn121 1.98"}, "bader_charges_e": {"Sn115": 2.49, "O139": -1.2}, "gap_eV": {"r²SCAN+rVV10": 1.39, "HSE06-D3(BJ)": 2.37}, "band_edges_from_the_vacuum_eV": {"r²SCAN+rVV10": {"highest_filled": -7.83, "lowest_empty": -6.43}, "HSE06-D3(BJ)": {"highest_filled": -8.66, "lowest_empty": -6.29}}, "dipole_e_Å": -0.04}, {"state": "the arriving gas", "is": "a molecule of ClF₃", "lengths_Å": {"F146–Cl145": 1.72}, "bonded_neighbours_Å": {"Cl145": "F147 1.61, F146 1.72, F148 1.72", "F146": "Cl145 1.72"}, "bader_charges_e": {"Cl145": 1.3, "F146": -0.47}, "homo_lumo_gap_eV": {"r²SCAN+rVV10": 3.45, "HSE06-D3(BJ)": 5.15}}, {"state": "the adsorbed complex", "is": "a minimum off the path, the lowest that was found with the gas whole, which may lie at another site", "energy_eV": -1.14, "lengths_Å": {"F146–Cl145": 1.93, "F146–Sn115": 2.15, "Cl145–O139": 2.72}, "bonded_neighbours_Å": {"Sn115": "O103 2.04, O132 2.06, O127 2.06, O138 2.06, O133 2.07, F146 2.15", "O139": "Sn126 2.00, Sn121 2.00", "Cl145": "F147 1.59, F148 1.63, F146 1.93", "F146": "Cl145 1.93, Sn115 2.15"}, "bader_charges_e": {"Sn115": 2.58, "O139": -1.21, "Cl145": 1.35, "F146": -0.6, "sum over the atoms from the gas": 0.01}, "gap_eV": {"r²SCAN+rVV10": 1.43, "HSE06-D3(BJ)": 2.43}, "dipole_e_Å": 0.48}, {"state": "the path's start", "is": "no minimum, but the point from which DFT's free relaxation began, as the potential's search placed it", "energy_eV": -0.42, "lengths_Å": {"F146–Cl145": 1.75, "Sn115–F146": 3.7, "O139–Cl145": 3.18}}, {"state": "the path's end", "is": "a minimum", "energy_eV": -2.41, "lengths_Å": {"F146–Cl145": 2.35, "Sn115–F146": 1.98, "O139–Cl145": 1.88}, "bonded_neighbours_Å": {"Sn115": "F146 1.98, O127 2.07, O132 2.07, O103 2.08, O133 2.09, O138 2.09", "O139": "Cl145 1.88, Sn121 2.09, Sn126 2.09", "Cl145": "F148 1.63, F147 1.71, O139 1.88", "F146": "Sn115 1.98"}, "bader_charges_e": {"Sn115": 2.6, "O139": -1.06, "Cl145": 1.23, "F146": -0.7, "sum over the atoms from the gas": -0.29}, "gap_eV": {"r²SCAN+rVV10": 1.43, "HSE06-D3(BJ)": 2.41}, "dipole_e_Å": -0.19}]}, "structures": {"about": "Positions in Å of the reacting groups and the atoms that hold them, with the vacuum along +z. The minima and saddles are r²SCAN+rVV10's. The slab is periodic in its plane, so two bonded atoms may be printed a cell apart.", "the path's start": "O103 9.78 2.75 15.36; Sn115 9.79 2.75 17.35; Sn121 13.02 0.92 17.75; Sn126 10.40 -0.92 17.75; O127 10.38 4.69 17.62; O132 7.76 2.85 17.63; O133 11.81 2.64 17.61; O138 9.19 0.81 17.62; O139 11.70 0.01 18.94; Cl145 11.16 0.98 21.92; F146 10.44 2.27 20.97; F147 10.70 1.80 23.23; F148 11.81 -0.20 22.97", "the path's end": "O103 9.78 2.76 15.42; Sn115 9.79 2.74 17.49; Sn121 13.07 0.96 17.62; Sn126 10.34 -0.95 17.62; O127 10.41 4.71 17.56; O132 7.72 2.83 17.56; O133 11.87 2.63 17.46; O138 9.18 0.75 17.46; O139 11.66 0.07 18.88; Cl145 11.16 0.85 20.52; F146 9.92 2.55 19.46; F147 10.76 1.50 22.04; F148 12.01 -0.33 21.26"}, "run_times": ["search for the step's paths with the learned potential PET-MAD and D3(BJ) (148 atoms): 1,509 s on 16 vCPUs (AMD EPYC).", "starts for a second search with the learned potential PET-MAD and D3(BJ) (148 atoms): 449 s on 8 vCPUs (AMD EPYC).", "searches for saddles and their ends with a learned potential, and not DFT (148 atoms): 40 s on one shared H100.", "single points on a second search's paths with the learned potential PET-MAD and D3(BJ) (148 atoms): 73 s on 4 vCPUs (Intel Xeon).", "r²SCAN+rVV10 relaxation in VASP, with the learned potential PET-MAD choosing the steps, 6 runs (144 to 148 atoms): 562 to 2,643 s each on 32 vCPUs (AMD EPYC, Intel Xeon).", "r²SCAN+rVV10 single point in VASP, after a rough start in RPBE, 8 runs (144 to 148 atoms): 384 to 1,158 s each on 32 vCPUs (AMD EPYC, Intel Xeon).", "r²SCAN+rVV10 relaxation of a molecule in VASP, with the learned potential PET-MAD choosing the steps (4 atoms): 225 s on 8 vCPUs (Intel Xeon).", "r²SCAN+rVV10 single point of a molecule in VASP, after a rough start in RPBE (4 atoms): 160 s on 8 vCPUs (AMD EPYC).", "r²SCAN+rVV10 search for saddles and their ends in VASP, with the learned potential PET-MAD choosing the steps (148 atoms): 2,630 s on 32 vCPUs (Intel Xeon).", "rev-vdW-DF2 single point in VASP, after a rough start in RPBE, 4 runs (144 to 148 atoms): 1,517 to 2,300 s each on 16 vCPUs (AMD EPYC).", "RPBE single point in VASP, after a rough start in RPBE, 4 runs (144 to 148 atoms): 780 to 1,961 s each on 16 vCPUs (AMD EPYC).", "HSE06-D3(BJ) single point in VASP, after a rough start in RPBE, 4 runs (144 to 148 atoms): 1,531 to 2,523 s each on 32 vCPUs (AMD EPYC, Intel Xeon).", "rev-vdW-DF2 single point of a molecule in VASP, after a rough start in RPBE (4 atoms): 90 s on 8 vCPUs (AMD EPYC).", "RPBE single point of a molecule in VASP, after a rough start in RPBE (4 atoms): 54 s on 8 vCPUs (AMD EPYC).", "HSE06-D3(BJ) single point of a molecule in VASP, after a rough start in RPBE (4 atoms): 32 s on 8 vCPUs (AMD EPYC).", "r²SCAN+rVV10 force constants by finite differences in VASP, 3 runs (144 to 148 atoms): 8,261 to 14,827 s each on 32 vCPUs (AMD EPYC).", "r²SCAN+rVV10 force constants by finite differences in VASP (4 atoms): 661 s on 8 vCPUs (AMD EPYC)."]}